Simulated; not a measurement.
{"formula": "Ba2CuZn7", "space_group": "P-4m2", "property": "plasma frequency and Fermi velocity", "method": {"name": "r²SCAN", "program": "The DFT code and BoltzTraP2 26.3.1", "known_error": "In our tests on 28 metals, its plasma frequencies missed the measured ones by 13% in the median and were mostly too high, most of all in the magnets Fe and FeSn, at 1.7 and 2.6 times the measured."}, "notes": ["BoltzTraP2 interpolated the bands from 616 irreducible k-points. The sums over the Fermi surface are at 300 K, without spin–orbit coupling. The plasma frequency is Drude's, unscreened. All electrons are taken to have one mean free path λ, which isn't calculated. Correlations that make electrons heavier are left out."], "values": {"plasma_frequency_eV": 4.41, "rms_fermi_velocity_1e5_m_per_s": 5.45, "resistivity_times_mean_free_path_1e-16_ohm_m2": 15.1, "lowest_plasma_frequency_eV": 3.8, "highest_plasma_frequency_eV": 4.69, "resistivity_times_mean_free_path_along_best_axis_1e-16_ohm_m2": 13.2, "resistivity_times_mean_free_path_along_worst_axis_1e-16_ohm_m2": 21.2}, "structure": {"cell": {"a": 4.491, "c": 10.719}, "sites": [["Ba", "2g", 0, 0.5, 0.2454], ["Cu", "1a", 0, 0, 0], ["Zn", "1b", 0.5, 0.5, 0], ["Zn", "1c", 0.5, 0.5, 0.5], ["Zn", "1d", 0, 0, 0.5], ["Zn", "2g", 0, 0.5, 0.6196], ["Zn", "2g", 0, 0.5, 0.891]], "relaxed_in": "r²SCAN", "starting_structure": "a calculated one from the Alexandria database"}, "ground_state": {"method": "r²SCAN", "program": "dft", "energy_above_hull_meV_per_atom": 71, "magnetic_order": "none"}, "notes_on_the_results": {"notes": ["The plasma frequency is 4.69 eV in the ab plane and 3.80 along c, with a root mean square of 4.41. On their own k-mesh, these sums have 0.54 states per eV and atom at the Fermi level.", "The resistivity times λ is 13.2 × 10⁻¹⁶ Ω m² in the ab plane and 21.2 along c, with a harmonic mean of 15.1."]}, "run_times": {"this_property": ["r²SCAN single point with band energies (10 atoms, 196 k-points, bands at 50 k-points): 33 s on 4 vCPUs (AMD EPYC).", "r²SCAN single point with band energies, 6 runs (10 atoms, 196 k-points): from 16 s (bands at 105 k-points) to 23 s (bands at 320 k-points) on 16 vCPUs (AMD EPYC), summing to 2.0 min.", "BoltzTraP2, band interpolation and Boltzmann transport, 4 runs (10 atoms, 8 bands): from 6 s (50 irreducible k-points) to 12 s (616 irreducible k-points) on 4 vCPUs (AMD EPYC), summing to 32 s.", "Together these used 36 vCPU-minutes."]}}